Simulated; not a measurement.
{"formula": "BaLa2In2O7", "space_group": "P4_2/mnm", "property": "point defect", "of": {"defect": "In on La's site"}, "method": {"name": "HSE06 supercell at one k-point, with the atoms held where r²SCAN left them after a search in PBEsol, and corrected for its size", "program": "VASP 6.6.1, with our DFT code for the band gap and the permittivities, and pydefect 0.10.1 for the correction"}, "notes": ["An electron that might trap itself beside it wasn't sought.", "The remaining notes are on the crystal's structure and ground state.", "The gap in r²SCAN is typically 20 to 30% too narrow, by our tests."], "caution": "Some of these results are doubtful; see the notes after them.", "structure": {"cell": {"a": 5.942, "c": 20.798}, "sites": [["Ba", "4f", 0.2421, 0.2421, 0], ["La", "8j", 0.2257, 0.2257, 0.1846], ["In", "8j", 0.2424, 0.2424, 0.3989], ["O", "4e", 0, 0, 0.0914], ["O", "4e", 0, 0, 0.3679], ["O", "4g", 0.2969, 0.7031, 0], ["O", "8h", 0, 0.5, 0.1131], ["O", "8j", 0.3136, 0.3136, 0.29]], "relaxed_in": "r²SCAN", "starting_structure": "a measured one from the Crystallography Open Database"}, "values": {"stable_charges": null, "transition_levels": null}, "ground_state": {"method": "r²SCAN", "program": "our DFT code", "energy_above_hull_meV_per_atom": 0, "magnetic_order": "none"}, "notes_on_the_results": {"notes": ["Charges from +2 to −2 were calculated, in a supercell of 96 atoms whose images lie 8.4 Å apart. There, at one mean-value k-point, away from Γ, VASP relaxed 18 defect structures with PBEsol, and then, with r²SCAN, the best at each charge that the defect held. A relaxation stops, often at its first step in the second functional, once it is predicted to gain under 4 meV more in the first or 8 meV in the second, and that gain is counted. One that runs out of steps may have up to 50 meV left. The size correction (after Kumagai and Oba) uses a static permittivity of 22.", "VASP then ran HSE06 on five of the defect's structures and on the perfect cell, with the atoms held. Those are the states that were stable in r²SCAN or might become so, and the hybrid hasn't tested any other charge. The valence-band top is the perfect cell's highest level, moved by r²SCAN's step from its k-point to the true top, and the gap of 4.1 eV is HSE06's by our DFT code.", "Its levels in HSE06 aren't settled, since the study in r²SCAN, with self-interaction taken out, traps a hole on it, and the hybrid binds it less than that study does, and by under 0.6 eV if at all, on a structure from that study.", "Counting from the valence-band top, the study from r²SCAN's energies, in the same gap, has (+1/0) at 0.44 eV; (0/−2) at 3.28 eV. That study's energy at a charge of +1 isn't plain r²SCAN's, whose self-interaction tends to spread a carrier. The trapped hole's energy is taken from its orbital, as calculated in the same structure without that carrier. Not all of that study's levels are settled.", "These further numbers aren't settled. By HSE06's own states, at +2, +1, 0, −1 and −2, (+2/+1) lies 0.00 eV above the valence-band top, (+1/0) lies 0.16 eV above the valence-band top and (0/−2) lies 0.77 eV below the conduction-band bottom."], "on_the_method": {"known_error": "This sort of defect wasn't checked systematically, but donors' levels deeper than 0.1 eV were 0.3 eV from measured ones on average, and anion vacancies' 0.5 eV."}}, "run_times": {"this_property": ["Our DFT code, r²SCAN single point (48 atoms, 16 k-points): 24 s on 4 vCPUs (AMD EPYC).", "Our DFT code, HSE06 single point with band energies (48 atoms, 16 k-points, bands at 1 k-point): 5.1 min on 32 vCPUs (AMD EPYC).", "Our DFT code, r²SCAN single point with band energies (48 atoms, 36 k-points, bands at 4 k-points): 16 s on 16 vCPUs (AMD EPYC).", "Our DFT code, r²SCAN DFPT Γ-point phonons, permittivity and Born charges with their ground state (48 atoms, 16 k-points, further k-points of its own for the field's response): 3.8 min on 16 vCPUs (AMD EPYC).", "pydefect, finite-size charge corrections, 25 runs: 2 to 6 s each on 4 vCPUs, summing to 66 s.", "Its runs, timed or not, include those on the perfect crystal, and the semilocal search for the defect's structures."]}}